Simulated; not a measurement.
{"material": "amorphous SiO₂/largely crystalline HfO₂ with an oxide layer of 75% Ra and 25% Ta", "family": "dipole layers between amorphous silica and largely crystalline hafnia", "design": {"dopant": "Ra", "codopant": "Ta", "share": 25}, "added_cations_1e14_per_cm2": {"Ra": 5.44, "Ta": 1.81}, "method": "Learned potentials made this structure. NEP89 quenched the two films, and PET-MAD relaxed them, and then, with every mass set to 25 u, melted the middle of the stack at 5000 K, held it at 3200 K for 4.5 ps, cooled it to 1400 K in 9 ps and then to 100 K, and relaxed it. r²SCAN at 500 eV (PAW, Γ point, dipole correction) then relaxed it for up to 12 steps, towards 0.12 eV/Å. Atoms tagged 0 stayed where the potentials put them, and those tagged 2 moved as one body. The undoped stacks' and crystalline oxides' values were calculated beforehand in the DFT code, with the same PAW files. A threshold shift is the vacuum step of a blank, which is the same stack with a layer of HfO₂, less this stack's.", "check_against_measurements": "This method missed its check: for six elements, differences between mean shifts were 0.32 V off, where 0.25 was allowed and predicting no change gives 0.44. That supports a large change's direction, and not its size. The other quantities are unchecked. No measured shift was compared for Ra.", "limits": "There is no silicon channel, gate metal or fixed charge, and the layer was put at the interface by hand. The potentials have no explicit long-range electrostatics. PET-MAD's energies favour large dipoles more than r²SCAN's do, so it probably exaggerates differences between layers. The slab's free faces can set its gap. The melt's height is fixed by an assumed volume for each oxide, which the added thickness mostly repeats.", "note": "This is one small glass. Its step scatters from glass to glass by 0.6 to 1.2 V, depending on the layer, so only the mean of many is a prediction. A state's shares are as the DFT code divides it among the atoms, and another division would give other shares.", "zero_of_the_shifts": "The blank only adds HfO₂ to HfO₂, which should shift nothing, yet its vacuum step lies 0.26 ± 0.05 V from that of the stack with no layer, for an unknown cause. So the zero of these shifts is unsure by about that much, and those from the blank were mostly more negative than the measured ones.", "threshold_shift_of_all_cells_V": {"mean": -0.951, "standard_error": 0.089, "cells": 128, "mean_from_the_stack_with_no_layer": -0.686}, "r2SCAN": {"vacuum_step_hafnia_less_silica_eV": -0.579, "slab_gap_eV": 3.877, "highest_filled_state_shares": {"O": 0.93, "Si": 0.02, "Hf": 0.0, "Ta": 0.0, "Ra": 0.04}, "lowest_empty_state_shares": {"O": 0.61, "Si": 0.05, "Hf": 0.08, "Ta": 0.03, "Ra": 0.24}, "threshold_shift_V": -0.386, "largest_force_left_eV_per_angstrom": 0.086, "dopants": {"Ra": {"effective_coordination_number": 5.73, "oxygen_bond_angstrom": 2.774, "share_of_its_oxygens_on_Si": 0.42, "share_of_its_oxygens_on_Hf": 0.5}, "Ta": {"effective_coordination_number": 5.03, "oxygen_bond_angstrom": 1.94, "share_of_its_oxygens_on_Si": 0.36, "share_of_its_oxygens_on_Hf": 0.45}}, "Si_O_Si_bridges": 45, "oxygens_on_one_Si": 7, "O_O_bonds": 0}, "HSE06_on_that_structure": {"vacuum_step_hafnia_less_silica_eV": -0.683, "slab_gap_eV": 4.823}, "structure_from_the_learned_potentials": {"cell_angstrom": [10.5, 10.5, 30.0], "elements": "O Si Si Si O O O Si O O O O O O O Si O O Si Si O O Si O O Si O O Si O Si O Si O Si O O O Si O O O O O Si Si O O O Si O O O O Si O O Si O O O O O Si O Si O Si Si Si O O O O Hf O O O Hf Hf O Hf O Hf Hf O O Hf O O O O Hf O O O O Hf Hf O O O Hf O O Hf O O O O Hf O Hf Hf O O Hf Hf Hf O O O O O O O O O Hf O O Hf Hf Hf Hf O O O O Hf O O O O Ta Ra O O O O O O Ra Ra O O O O Ra Ra O Ra Ta", "tags": "0001010110010101001110110111000101111000000100001001010101111010110001011212121111122222121211121222222211212221121212112122121111212212112221111111111111111111111", "positions_angstrom": [[7.743, 0.365, 5.609], [9.655, 6.299, 8.227], [7.18, 1.645, 6.484], [8.801, 6.294, 11.401], [1.966, 5.513, 5.811], [2.754, 3.932, 9.746], [10.245, 7.582, 7.442], [2.599, 9.39, 10.318], [1.344, 10.327, 10.878], [6.762, 8.245, 5.414], [7.498, 1.3, 8.062], [9.515, 0.986, 10.473], [8.402, 5.485, 7.577], [7.222, 8.817, 14.437], [0.429, 5.288, 8.149], [8.081, 0.702, 11.16], [3.124, 0.401, 6.835], [3.268, 7.054, 7.573], [3.349, 7.423, 12.436], [2.364, 3.351, 11.181], [7.121, 6.248, 11.034], [9.973, 4.476, 5.857], [5.594, 5.834, 11.057], [6.061, 8.858, 12.017], [5.882, 6.712, 7.402], [1.052, 5.688, 12.826], [8.525, 7.69, 12.384], [7.284, 10.216, 10.155], [1.796, 0.036, 7.705], [5.55, 1.588, 6.284], [4.544, 6.226, 8.16], [2.572, 7.941, 11.066], [3.195, 3.532, 8.252], [9.278, 6.551, 9.805], [9.297, 4.131, 13.701], [8.769, 4.863, 12.311], [0.243, 5.012, 14.062], [1.057, 1.199, 8.6], [6.973, 10.341, 8.611], [4.412, 6.795, 5.275], [4.245, 4.676, 7.777], [9.366, 8.758, 5.423], [4.045, 2.17, 8.36], [5.503, 4.228, 11.309], [7.913, 9.271, 6.003], [8.308, 4.665, 6.18], [7.144, 5.593, 5.376], [2.264, 9.379, 8.75], [3.543, 2.489, 11.872], [2.872, 6.86, 5.995], [5.365, 10.351, 8.253], [4.79, 6.353, 9.742], [7.734, 9.245, 7.652], [3.993, 10.058, 10.829], [6.051, 6.814, 5.79], [1.064, 2.412, 11.003], [7.751, 3.126, 6.154], [7.434, 8.786, 12.868], [8.299, 10.221, 12.475], [4.621, 6.484, 12.244], [2.176, 6.799, 13.379], [1.903, 3.441, 7.24], [0.053, 6.553, 11.921], [0.908, 4.65, 6.716], [1.976, 4.594, 12.112], [4.776, 9.813, 12.249], [0.64, 10.018, 6.734], [0.274, 8.526, 6.243], [4.538, 0.976, 7.402], [0.593, 1.142, 10.171], [1.712, 7.989, 5.605], [7.152, 1.936, 11.61], [8.789, 0.564, 20.311], [2.158, 5.854, 22.904], [9.985, 2.368, 20.569], [10.131, 2.358, 22.697], [3.2, 6.251, 19.486], [2.158, 9.354, 22.907], [4.756, 2.219, 20.533], [4.768, 5.688, 20.614], [2.39, 4.077, 17.396], [9.869, 5.903, 20.596], [6.316, 0.832, 16.93], [3.624, 9.353, 24.304], [6.288, 0.61, 23.202], [7.404, 2.361, 22.905], [4.876, 5.859, 22.72], [6.288, 7.608, 23.203], [1.018, 2.436, 19.194], [4.919, 0.607, 24.677], [0.772, 4.179, 21.032], [7.734, 4.11, 24.721], [9.759, 9.327, 20.611], [6.055, 4.058, 21.109], [8.786, 4.128, 20.995], [7.401, 9.36, 22.907], [0.776, 7.592, 20.966], [3.624, 2.352, 24.304], [8.881, 2.358, 24.285], [10.173, 7.608, 24.652], [7.733, 0.611, 24.72], [10.129, 5.857, 22.697], [3.623, 5.853, 24.302], [4.876, 9.358, 22.721], [8.631, 7.633, 20.815], [2.131, 0.65, 19.404], [2.476, 7.602, 24.721], [8.404, 4.396, 15.026], [2.476, 4.103, 24.72], [4.919, 7.604, 24.678], [1.044, 0.603, 23.185], [0.672, 5.855, 19.006], [1.785, 7.665, 19.107], [1.044, 4.103, 23.182], [0.773, 9.522, 19.273], [2.476, 0.603, 24.725], [7.446, 4.137, 19.552], [8.881, 5.857, 24.285], [2.031, 4.335, 19.297], [3.606, 3.949, 20.516], [10.174, 4.105, 24.653], [6.646, 7.504, 17.243], [10.172, 0.608, 24.653], [4.919, 4.107, 24.678], [5.726, 7.597, 20.867], [4.877, 2.36, 22.721], [6.365, 9.527, 19.119], [10.013, 9.317, 15.505], [4.895, 9.54, 20.59], [3.386, 9.1, 19.2], [2.159, 2.352, 22.906], [7.242, 7.543, 19.111], [1.043, 7.604, 23.182], [8.88, 9.358, 24.285], [7.504, 0.849, 18.594], [7.403, 5.858, 22.906], [6.231, 2.505, 19.05], [9.01, 8.751, 18.506], [7.734, 7.608, 24.719], [6.288, 4.109, 23.203], [10.129, 9.358, 22.697], [3.696, 1.79, 18.756], [0.769, 0.703, 21.076], [6.013, 5.624, 19.072], [5.419, 2.611, 12.308], [0.38, 9.133, 13.136], [5.632, 3.104, 14.004], [8.745, 2.715, 18.829], [3.758, 8.857, 13.166], [1.123, 8.022, 17.262], [9.689, 2.572, 13.684], [1.412, 0.412, 17.284], [0.231, 2.884, 16.548], [8.673, 6.849, 15.909], [3.513, 0.572, 20.926], [6.056, 0.663, 21.069], [9.092, 0.62, 17.304], [5.189, 0.665, 12.972], [4.785, 3.294, 16.791], [7.792, 1.141, 14.823], [8.517, 5.807, 18.958], [4.873, 9.201, 16.623], [10.461, 9.657, 17.286]]}, "structure_after_r2SCAN": {"cell_angstrom": [10.5, 10.5, 30.0], "elements": "O Si Si Si O O O Si O O O O O O O Si O O Si Si O O Si O O Si O O Si O Si O Si O Si O O O Si O O O O O Si Si O O O Si O O O O Si O O Si O O O O O Si O Si O Si Si Si O O O O Hf O O O Hf Hf O Hf O Hf Hf O O Hf O O O O Hf O O O O Hf Hf O O O Hf O O Hf O O O O Hf O Hf Hf O O Hf Hf Hf O O O O O O O O O Hf O O Hf Hf Hf Hf O O O O Hf O O O O Ta Ra O O O O O O Ra Ra O O O O Ra Ra O Ra Ta", "tags": "0001010110010101001110110111000101111000000100001001010101111010110001011212121111122222121211121222222211212221121212112122121111212212112221111111111111111111111", "positions_angstrom": [[7.743, 0.365, 5.609], [9.655, 6.299, 8.227], [7.18, 1.645, 6.484], [8.768, 6.46, 11.381], [1.966, 5.513, 5.811], [2.737, 3.964, 9.728], [10.245, 7.582, 7.442], [2.566, 9.442, 10.322], [1.291, 10.351, 10.877], [6.762, 8.245, 5.414], [7.498, 1.3, 8.062], [9.495, 1.083, 10.419], [8.402, 5.485, 7.577], [7.152, 9.023, 14.397], [0.429, 5.288, 8.149], [8.075, 0.777, 11.127], [3.124, 0.401, 6.835], [3.268, 7.054, 7.573], [3.343, 7.512, 12.419], [2.31, 3.446, 11.184], [7.086, 6.421, 10.992], [9.973, 4.476, 5.857], [5.587, 5.932, 11.04], [6.05, 8.994, 11.969], [5.882, 6.712, 7.402], [0.986, 5.854, 12.77], [8.495, 7.827, 12.388], [7.319, 10.234, 10.137], [1.796, 0.036, 7.705], [5.55, 1.588, 6.284], [4.544, 6.226, 8.16], [2.571, 7.992, 11.042], [3.195, 3.532, 8.252], [9.237, 6.61, 9.761], [9.177, 4.489, 13.756], [8.734, 5.048, 12.271], [0.154, 5.348, 14.06], [1.057, 1.199, 8.6], [6.973, 10.341, 8.611], [4.412, 6.795, 5.275], [4.245, 4.676, 7.777], [9.366, 8.758, 5.423], [4.045, 2.17, 8.36], [5.514, 4.323, 11.22], [7.913, 9.271, 6.003], [8.308, 4.665, 6.18], [7.144, 5.593, 5.376], [2.264, 9.379, 8.75], [3.498, 2.659, 11.928], [2.872, 6.86, 5.995], [5.365, 10.351, 8.253], [4.76, 6.425, 9.726], [7.734, 9.245, 7.652], [3.941, 10.159, 10.806], [6.051, 6.814, 5.79], [1.055, 2.453, 10.982], [7.751, 3.126, 6.154], [7.418, 8.949, 12.847], [8.328, 10.342, 12.446], [4.609, 6.557, 12.238], [2.162, 6.893, 13.345], [1.903, 3.441, 7.24], [0.036, 6.732, 11.832], [0.908, 4.65, 6.716], [1.834, 4.69, 12.067], [4.749, 9.916, 12.217], [0.64, 10.018, 6.734], [0.274, 8.526, 6.243], [4.538, 0.976, 7.402], [0.578, 1.177, 10.166], [1.712, 7.989, 5.605], [7.127, 2.007, 11.527], [8.671, 1.317, 20.252], [2.008, 6.637, 22.834], [9.866, 3.127, 20.487], [9.981, 3.141, 22.628], [3.091, 7.02, 19.428], [2.009, 10.137, 22.837], [4.624, 2.993, 20.439], [4.644, 6.455, 20.544], [2.341, 4.819, 17.334], [9.762, 6.655, 20.526], [6.218, 1.528, 16.903], [3.474, 10.136, 24.235], [6.139, 1.393, 23.133], [7.254, 3.144, 22.835], [4.726, 6.642, 22.651], [6.139, 8.391, 23.133], [0.916, 3.197, 19.144], [4.769, 1.39, 24.607], [0.645, 4.956, 20.968], [7.585, 4.893, 24.652], [9.647, 10.083, 20.533], [5.931, 4.828, 21.048], [8.654, 4.89, 20.94], [7.251, 10.142, 22.838], [0.663, 8.36, 20.911], [3.474, 3.135, 24.235], [8.731, 3.141, 24.216], [10.023, 8.391, 24.582], [7.583, 1.394, 24.65], [9.98, 6.64, 22.628], [3.473, 6.636, 24.233], [4.726, 10.141, 22.652], [8.517, 8.387, 20.795], [2.021, 1.409, 19.331], [2.326, 8.385, 24.651], [8.289, 4.917, 15.027], [2.326, 4.886, 24.651], [4.77, 8.387, 24.608], [0.894, 1.386, 23.116], [0.567, 6.617, 18.941], [1.682, 8.423, 19.049], [0.894, 4.886, 23.113], [0.681, 10.278, 19.214], [2.326, 1.386, 24.656], [7.322, 4.901, 19.496], [8.731, 6.64, 24.215], [1.938, 5.106, 19.19], [3.493, 4.717, 20.434], [10.025, 4.888, 24.584], [6.647, 8.248, 17.226], [10.022, 1.391, 24.583], [4.77, 4.89, 24.609], [5.588, 8.374, 20.832], [4.727, 3.143, 22.652], [6.272, 10.277, 19.078], [9.899, 9.983, 15.453], [4.779, 10.314, 20.513], [3.282, 9.856, 19.147], [2.009, 3.135, 22.837], [7.145, 8.3, 19.086], [0.894, 8.387, 23.113], [8.73, 10.14, 24.215], [7.35, 1.618, 18.532], [7.253, 6.641, 22.836], [6.108, 3.291, 18.964], [8.972, 9.427, 18.495], [7.584, 8.391, 24.65], [6.139, 4.892, 23.134], [9.979, 10.141, 22.628], [3.598, 2.517, 18.698], [0.64, 1.464, 21.012], [5.912, 6.411, 19.041], [5.411, 2.719, 12.258], [0.369, 9.207, 13.193], [5.661, 3.278, 13.913], [8.634, 3.475, 18.777], [3.739, 8.954, 13.133], [1.05, 8.732, 17.199], [9.582, 2.946, 13.815], [1.292, 1.127, 17.21], [0.087, 3.537, 16.527], [8.686, 7.343, 16.012], [3.384, 1.346, 20.874], [5.931, 1.451, 20.992], [8.98, 1.296, 17.297], [5.118, 0.787, 12.926], [4.694, 3.835, 16.627], [7.786, 1.334, 14.793], [8.416, 6.556, 18.902], [4.822, 9.812, 16.583], [10.352, 10.36, 17.226]]}, "run_times": ["melt and quench of 2 cells with the learned potential PET-MAD, 64 runs (163 atoms): 2,093 to 5,482 s each on 4 vCPUs (AMD EPYC, Intel Xeon).", "r²SCAN relaxation, 128 runs (163 atoms): 359 to 2,235 s each on 16 vCPUs (AMD EPYC, Intel Xeon).", "HSE06 single point, 4 runs (163 atoms): 521 to 1,198 s each on 16 vCPUs (AMD EPYC, Intel Xeon)."]}